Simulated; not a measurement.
{"formula": "MnS", "space_group": "Fm-3m", "property": "the elastic constants, and the bulk, shear and Young's moduli", "method": {"name": "small strains, starting from the crystal as relaxed in vdW-DF2", "program": "VASP 6.6.1", "run_in": "vdW-DF2", "as_run": ["VASP strained the relaxed crystal, in vdW-DF2."], "in_general": "The cell is strained slightly along each independent direction, its atoms are relaxed, and the elastic constants are read from the stresses, in the ground state's own method and magnetic order. The moduli are Hill's means for a dense polycrystal at 0 K. They say how a perfect crystal gives at first, and nothing of when it yields or breaks. Our DFT code, VASP or ABINIT gives the forces and stresses, and our own scripts fit the constants to them. Outside our DFT code they also relax the atoms, and they correct VASP's stress for its cutoff."}, "notes": ["VASP strained the relaxed crystal, in vdW-DF2."], "structure": {"cell": {"a": 5.291}, "sites": [["Mn", "4a", 0, 0, 0], ["S", "4b", 0.5, 0.5, 0.5]], "relaxed_in": "vdW-DF2", "starting_structure": "a measured one from the Crystallography Open Database"}, "values": {"bulk_modulus_in_GPa": 68, "shear_modulus_in_GPa": 36, "Young's_modulus_in_GPa": 91}, "notes_on_the_results": {"notes": ["Elastic constants in GPa (atoms relaxed under strains of about 1%, averaged over magnetic domains): C₁₁ = 108, C₁₂ = 47.9, C₄₄ = 40.0.", "A polycrystal, by Hill's mean: bulk modulus 68.0 GPa, shear modulus 35.7 GPa, Young's modulus 91.2 GPa, Poisson's ratio 0.28."]}, "run_times": {"this_calculation": ["The learned potential PET-OMat, finite-difference Hessian to precondition DFT's relaxation, 5 runs (4 atoms): 1 s each on 4 vCPUs (Intel Xeon), summing to 5 s.", "VASP, vdW-DF2 relaxation in a fixed cell for the elastic constants, 5 runs (4 atoms, 864 k-points, spin-polarised, 1 step): 84 s to 2.8 min each on 16 vCPUs, summing to 10 min.", "Together these used 2.8 vCPU-hours."]}}